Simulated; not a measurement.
{"formula": "Ti3SnH", "space_group": "Pm-3m", "property": "a calculation that gave no result", "of": {"calculation": "magnetocrystalline anisotropy", "settings": {"functional": "r2SCAN", "self-consistent": false}}, "method": {"name": "magnetocrystalline anisotropy, for the crystal as relaxed in r²SCAN", "program": "dft"}, "caution": "The crystal's structure or ground state is in some doubt; see the notes after the results.", "structure": {"cell": {"a": 4.167}, "sites": [["Ti", "3c", 0, 0.5, 0.5], ["Sn", "1a", 0, 0, 0], ["H", "1b", 0.5, 0.5, 0.5]], "relaxed_in": "r²SCAN", "starting_structure": "a calculated one from the Materials Project"}, "ground_state": {"method": "r²SCAN", "program": "dft", "energy_above_hull_meV_per_atom": 0, "magnetic_order": "antiferromagnetic", "kind_of_order_is_decided_in_this_method": false}, "notes_on_the_results": {"notes": ["The anisotropy is not settled, since the spins' response to spin–orbit coupling could not be solved.", "The remaining notes are on the crystal's structure and ground state.", "The magnetic order is undecided, since the lowest states are too close to rank with confidence. DFT often gives a metal weak moments that the real one lacks, so this one's may not be real.", "In its magnetic order, a distortion strains the crystal by up to 0.4%, which is averaged out in the structure that is given."]}, "run_times": {"this_calculation": ["r²SCAN single point with force-theorem magnetic anisotropy, stopped by an error (10 atoms, 320 k-points, spin-polarised): 22 s on 16 vCPUs (AMD EPYC)."]}}